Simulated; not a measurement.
{"formula": "Sr3MgI6Br2", "space_group": "C2/m", "property": "relaxed structure and formation energy", "method": {"name": "r²SCAN+rVV10", "program": "our DFT code"}, "notes": ["A learned potential took the relaxation's first steps, and DFT finished it. No distortion of lower symmetry was looked for, except any that an order of spins or orbitals brings, so the crystal may be unstable against one.", "The values with spin–orbit coupling rest on a further run, with no atom moved. All the others leave it out. In our tests on six compounds, our DFT code and VASP differed by 0.01 eV per atom on average in the coupling's effect on the formation energy.", "The hull is built from a list of measured and predicted phases of these elements, in the same method. Most of those were relaxed by a learned potential and then loosely by DFT, which in a few left the potential's cell as it was.", "A label such as Sr1 counts that element's sites, in the structure's order.", "Our list of phases has no other structure of this formula, so none was compared.", "The gap of a halide in r²SCAN+rVV10 is typically 25 to 35% too narrow, by our tests.", "With spin–orbit coupling a gap in r²SCAN+rVV10 is usually too narrow, so it needn't be nearer the real one than the gap without."], "structure": {"cell": {"a": 15.583, "b": 9.036, "c": 6.979, "beta": 94.51}, "sites": [["Sr", "2a", 0, 0, 0], ["Sr", "4f", 0.25, 0.25, 0.5], ["Mg", "2d", 0, 0.5, 0.5], ["I", "4i", 0.3572, 0, 0.749], ["I", "8j", 0.0827, 0.2654, 0.7486], ["Br", "4i", 0.1693, 0, 0.2522]], "relaxed_in": "r²SCAN+rVV10", "before_relaxation": {"source": "a calculated one from the Alexandria database", "space_group": "C2/m", "cell": {"a": 15.829, "b": 9.16, "c": 7.159, "beta": 94.63}, "sites": [["Sr", "2a", 0, 0, 0], ["Sr", "4f", 0.25, 0.25, 0.5], ["Mg", "2d", 0, 0.5, 0.5], ["I", "4i", 0.3584, 0, 0.739], ["I", "8j", 0.0829, 0.2653, 0.7463], ["Br", "4i", 0.1668, 0, 0.2594]]}}, "values": {"formation_energy_eV_per_atom": -1.829, "energy_above_hull_meV_per_atom": 69, "cohesive_energy_eV_per_atom": 3.44, "band_gap_eV": 3.64, "gap_is_direct": true, "least_direct_gap_eV": 3.64, "density_g_per_cm3": 4.1, "volume_Å3_per_atom": 40.82, "magnetic_order": "none", "formation_energy_with_spin_orbit_eV_per_atom": -1.815, "band_gap_with_spin_orbit_eV": 3.42, "least_direct_gap_with_spin_orbit_eV": 3.42, "dimensions_of_bonding": 3, "is_polar": false, "nearest_neighbours_Å": {"Mg–I": 2.93, "Sr–Br": 3.05}, "neighbours": {"Sr1": "2 Br at 3.05 Å and 4 I at 3.29 Å [SrBr₂I₄ octahedron, angles 87 to 93°]", "Sr2": "2 Br at 3.06 Å and 4 I (2 at 3.23 and 2 at 3.25 Å) [SrBr₂I₄ octahedron, angles 82 to 98°]", "Mg": "6 I (2 at 2.93 and 4 at 2.97 Å) [MgI₆ octahedron]", "I1": "1 Mg at 2.93 Å and 2 Sr at 3.23 Å", "I2": "1 Mg at 2.97 Å and 2 Sr at 3.25 and 3.29 Å", "Br": "3 Sr (1 at 3.05 and 2 at 3.06 Å)"}, "lowest_mixture_of_other_formulas": [{"formula": "SrIBr", "space_group": "Pnma", "share_of_atoms": 0.5, "formation_energy_eV_per_atom": -2.214, "structure_is_from": "our own calculations"}, {"formula": "MgI2", "space_group": "P-3m1", "share_of_atoms": 0.25, "formation_energy_eV_per_atom": -1.223, "structure_is_from": "the Materials Project"}, {"formula": "SrI2", "space_group": "Pnma", "share_of_atoms": 0.25, "formation_energy_eV_per_atom": -1.944, "structure_is_from": "the Materials Project"}], "energy_above_that_mixture_meV_per_atom": 69}, "notes_on_the_results": {"notes": ["Through its 4 I and 2 Br, Sr1 shares corners with 8 Sr (Sr–Br/I–Sr 128 to 129°) and 4 Mg. Through its 4 I and 2 Br, Sr2 shares edges with 2 Sr and 2 Mg, and corners with 4 Sr (Sr–Br/I–Sr 128 to 129°). Through its 6 I, Mg shares edges with 4 Sr, and corners with 4 Sr.", "The formation energy is relative to fcc Sr (ferromagnetic in r²SCAN+rVV10, unlike the real metal; the moments lower that metal by about 8 meV per Sr atom), hcp Mg, solid I₂ and solid Br₂.", "No moments survive from a start with parallel spins.", "The band gap is direct, at Γ."], "on_the_method": {"known_error": "On compounds with a large volume per atom in our tests, it missed measured formation enthalpies by 0.06 eV per atom and volumes by 1.7% on average. Its competing phases and elements may have used any of our builds. Put on one zero, their energies agreed within 0.13 meV per atom in nine of ten, but about one magnetic run in fifty ended in another state."}}, "run_times": {"relaxation_and_ground_state": ["The learned potential PET-MAD, first guess at the structure, which DFT may not use (12 atoms): 14 s on 4 vCPUs (AMD EPYC).", "Our DFT code, r²SCAN+rVV10 single point, 2 runs (12 atoms): 22 s (18 k-points) and 36 s (24 k-points, spin-polarised) on 4 vCPUs (Intel Xeon).", "Our DFT code, r²SCAN+rVV10 relaxation, 2 runs (12 atoms): 19 s (24 k-points, 6 steps) and 20 s (80 k-points, 2 steps) on 16 vCPUs (Intel Xeon).", "Our DFT code, r²SCAN+rVV10 single point with band energies (12 atoms, 24 k-points, bands at 64 k-points): 19 s on 16 vCPUs (Intel Xeon).", "Our DFT code, r²SCAN+rVV10 single point with band energies (12 atoms, 24 k-points, bands at 5 k-points): 33 s on 4 vCPUs (Intel Xeon).", "Our DFT code, r²SCAN+rVV10+SOC single point with band energies, 2 runs (12 atoms, 18 k-points): 21 s (with a search for the band edges over many further k-points) and 22 s (bands at 10 k-points) on 16 vCPUs (Intel Xeon).", "Together these used 34 vCPU-minutes."]}}